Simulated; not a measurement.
{"formula": "CdAs2O6", "space_group": "P-31m", "property": "spin–orbit splittings at the band edges", "method": {"name": "r²SCAN with spin–orbit coupling", "program": "dft", "known_error": "In our tests on 11 semiconductors with no atom heavier than tellurium, r²SCAN's split-off energies were typically 5% under the measured ones (in Carrier and Wei, arXiv:cond-mat/0403409), while its gaps are usually too narrow, and its spin splittings have had only one test against measurement (Sakano et al., arXiv:1205.3005)."}, "notes": ["The bands, and so the gap, were made self-consistent with spin–orbit coupling, with no atom moved.", "The crystal has an inversion, which with time reversal keeps every level twofold, so no band's spins are split.", "Coordinates of k are in the reciprocal axes of the conventional cell.", "The remaining notes are on the crystal's structure and ground state.", "The gap in r²SCAN is typically 20 to 30% too narrow, by our tests."], "structure": {"cell": {"a": 4.845, "c": 4.903}, "sites": [["Cd", "1a", 0, 0, 0], ["As", "2d", "1/3", "2/3", 0.5], ["O", "6k", 0.3757, 0, 0.2915]], "relaxed_in": "r²SCAN", "starting_structure": "a measured one from the Crystallography Open Database"}, "values": {"r²SCAN_gap_without_the_coupling_eV": 3.07, "r²SCAN_gap_with_the_coupling_eV": 3.06, "valence_top_at": "near k = (0.41, 0.17, 0.05)", "conduction_bottom_at": "Γ", "valence_spin_splitting_meV": 0, "valence_spin_splitting_coefficient_α_eV_Å": 0, "conduction_spin_splitting_meV": 0, "conduction_spin_splitting_coefficient_α_eV_Å": 0}, "ground_state": {"method": "r²SCAN", "program": "dft", "energy_above_hull_meV_per_atom": 0, "magnetic_order": "none"}, "notes_on_the_results": {"notes": ["Without the coupling, neither edge is a threefold level that lies clear of the other bands, so no split-off energy is given."]}, "run_times": {"this_property": ["r²SCAN+SOC single point with band energies (9 atoms, 5×5×5 k-mesh, with a search for the band edges over many further k-points): 10 s on 16 vCPUs (AMD EPYC)."]}}